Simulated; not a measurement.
{"formula": "YTi2Al4", "space_group": "I4/mmm", "property": "surface energy and work function", "of": {"face": "(1 0 1)", "termination": "half a plane of Y, with Ti at 1.07 Å beneath it as cut"}, "method": {"name": "r²SCAN on a slab", "program": "dft"}, "notes": ["The cut leaves half of one plane on each side, and a face that ends in a whole plane can have very different values.", "The cut breaks 19.9 Y–Al (2.96 to 3.33 Å), 13.3 Ti–Al (2.83 Å), 6.6 Al–Al (2.94 Å) and 3.3 Ti–Ti (2.74 Å) bonds per nm², for the two new faces together.", "The slab is bare and stoichiometric. A learned potential (PET-OMat) chose its cut and starting positions, from which r²SCAN relaxed it.", "The remaining notes are on the crystal's structure and ground state.", "r²SCAN can give a metal moments that are too large, or that the real one lacks, and can choose the wrong order."], "caution": "Some of these results are doubtful; see the notes after them.", "structure": {"cell": {"a": 6.859, "c": 5.471}, "sites": [["Y", "2a", 0, 0, 0], ["Ti", "4d", 0, 0.5, 0.25], ["Al", "8h", 0.3051, 0.3051, 0]], "relaxed_in": "r²SCAN", "starting_structure": "a calculated one, made by putting other elements into a structure from the Materials Project or the Crystallography Open Database and relaxing it with the learned potential PET-OMat", "slab": {"atoms": 42, "thickness_A": 12.8, "surface_cell": {"a": 6.86, "b": 8.77, "gamma": 90.0}}}, "values": {"surface_energy_J_per_m2": null, "work_function_eV": null}, "ground_state": {"method": "r²SCAN", "program": "dft", "energy_above_hull_meV_per_atom": 26, "magnetic_order": "antiferromagnetic"}, "notes_on_the_results": {"notes": ["The slab, or the cell that it's set against, may not have kept the crystal's state of spins and orbitals. So its figures are unreliable, and none is given as a value."], "on_the_method": {"known_error": "None applies, since it gives no value."}}, "run_times": {"this_property": ["The learned potential PET-OMat, first guess at the structure, which DFT may not use (14 atoms): 9 s on 4 vCPUs (AMD EPYC).", "The learned potential PET-OMat, screening and relaxations of candidate slabs, 5 runs: from 62 s (at most 96 atoms, 1 face) to 3.4 min (at most 96 atoms, 11 faces) on 16 vCPUs (AMD EPYC), summing to 8.8 min.", "r²SCAN relaxation in a fixed cell, 4 runs (spin-polarised, cell with vacuum): from 50 s (28 atoms, 42 k-points, 5 steps) to 3.7 min (42 atoms, 30 k-points, 5 steps) on 16 vCPUs, summing to 10 min.", "r²SCAN single point, 7 runs (spin-polarised): from 41 s (14 atoms, 800 k-points) to 7.5 min (28 atoms, 80 k-points, cell with vacuum) on 16 vCPUs (Intel Xeon), summing to 22 min.", "Together these used 11 vCPU-hours.", "These runs were for 4 cuts of its faces together."]}}